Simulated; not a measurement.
{"formula": "Sc2Ni3Ga9", "space_group": "C2/c", "property": "electric field gradients and quadrupole couplings", "method": {"name": "r²SCAN", "program": "our DFT code", "known_error": "In our tests on 74 crystals, 83 quadrupole couplings of various elements lay typically 10% from the measured ones, and within 25% four times in five, though small ones can be far off."}, "notes": ["The gradients are for atoms at rest. Vzz is the tensor's principal value of largest size. A coupling is the size of eQVzz/h, for the isotope's tabulated quadrupole moment Q (Stone, IAEA, INDC(NDS)-0833, 2021). A site's number counts its element's sites in the structure's order."], "caution": "Some of these results are doubtful; see the notes after them.", "values": {"sites": {"Sc": {"Vzz_1e21_V_per_m2": 0.32, "asymmetry": 0.37, "isotope": "45Sc", "quadrupole_coupling_size_MHz": 1.69, "highest_NQR_line_MHz": 0.357}, "Ni1": {"Vzz_1e21_V_per_m2": 1.33, "asymmetry": 0.82, "isotope": "61Ni", "quadrupole_coupling_size_MHz": 5.22, "highest_NQR_line_MHz": 2.89}, "Ni2": {"Vzz_1e21_V_per_m2": 1.74, "asymmetry": 0.31, "isotope": "61Ni", "quadrupole_coupling_size_MHz": 6.8, "highest_NQR_line_MHz": 3.46}, "Ga1": {"Vzz_1e21_V_per_m2": -3.47, "asymmetry": 0.66, "Vzz_axis": "at 21° to its shortest bond (to Ni)", "isotope": "69Ga", "quadrupole_coupling_size_MHz": 14.3, "highest_NQR_line_MHz": 7.67}, "Ga2": {"Vzz_1e21_V_per_m2": 4.12, "asymmetry": 0.12, "Vzz_axis": "at 62° to its shortest bond (to Ni)", "isotope": "69Ga", "quadrupole_coupling_size_MHz": 17.0, "highest_NQR_line_MHz": 8.54}, "Ga3": {"Vzz_1e21_V_per_m2": 9.31, "asymmetry": 0.08, "Vzz_axis": "at 71° to its shortest bond (to Ni)", "isotope": "69Ga", "quadrupole_coupling_size_MHz": 38.5, "highest_NQR_line_MHz": 19.3}, "Ga4": {"Vzz_1e21_V_per_m2": -4.08, "asymmetry": 0.66, "Vzz_axis": "at 20° to its shortest bond (to Ni)", "isotope": "69Ga", "quadrupole_coupling_size_MHz": 16.9, "highest_NQR_line_MHz": 9.02}, "Ga5": {"Vzz_1e21_V_per_m2": 3.76, "asymmetry": 0.14, "Vzz_axis": "at 59° to its shortest bond (to Ni)", "isotope": "69Ga", "quadrupole_coupling_size_MHz": 15.6, "highest_NQR_line_MHz": 7.8}}}, "structure": {"cell": {"a": 12.547, "b": 7.234, "c": 10.088, "beta": 114.65}, "sites": [["Sc", "8f", 0.1672, 0.0837, 0.2517], ["Ni", "4c", 0.25, 0.25, 0], ["Ni", "8f", 0.0846, 0.2475, 0.5006], ["Ga", "4e", 0, 0.3661, 0.25], ["Ga", "8f", 0.0598, 0.0791, 0.9291], ["Ga", "8f", 0.1078, 0.4143, 0.0678], ["Ga", "8f", 0.1084, 0.3072, 0.7495], ["Ga", "8f", 0.2275, 0.4153, 0.4264]], "relaxed_in": "r²SCAN", "starting_structure": "a calculated one from the Alexandria database"}, "ground_state": {"method": "r²SCAN", "program": "our DFT code", "energy_above_hull_meV_per_atom": 38, "magnetic_order": "none"}, "notes_on_the_results": {"notes": ["By Löwdin's projections, Ga2's p orbital along the axis of Vzz holds 0.73 electrons, and the two across it 0.82 each on average; Ga3's p orbital along the axis of Vzz holds 0.60 electrons, and the two across it 0.82 each on average; Ga4's p orbital along the axis of Vzz holds 0.79 electrons, and the two across it 0.72 each on average. These counts move charge from anions to cations, so they compare only between sites with like neighbours, and to about 0.03 electron. In our tests such counts followed large changes of a gradient, but not always those of about 10%.", "The gradient at Ni1 and Ni2 is less sure than the known error says. In our repeats of gradients over 0.3 × 10²¹ V/m² that passed our other checks, our DFT code's and VASP's sizes differed by over a quarter at 17 of 48 sites of Ni and 12 of 44 of Ir, against 4% of all others.", "At Sc, Ni1 and Ni2, a coarser mesh of k-points may change the gradient by up to a quarter, or by 0.04 × 10²¹ V/m² where it is small.", "Where the asymmetry is near 1, Vzz's sign and axis say little."]}, "run_times": {"this_property": ["Our DFT code, r²SCAN single point with electric field gradients, 2 runs (28 atoms): 47 s (144 k-points) and 59 s (240 k-points) on 16 vCPUs (Intel Xeon).", "Our DFT code, r²SCAN single point (28 atoms, 240 k-points): 78 s on 16 vCPUs (Intel Xeon).", "Together these used 49 vCPU-minutes."]}}